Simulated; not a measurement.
{"formula": "ZnMnSiO4", "space_group": "Cmcm", "property": "altermagnetism and spin splitting", "method": {"name": "r²SCAN+U (U = 1.7 eV on Mn)", "program": "dft", "known_error": "Its classing of a given order agreed with a second analysis for all 137 antiferromagnets in our tests, and r²SCAN overstated the largest splitting by 40% in the one metal that we set against photoemission (Yang et al., arXiv:2405.12575)."}, "notes": ["These values belong to the calculated collinear order, which may well not be the real one, and another order would have others.", "The remaining notes are on the crystal's structure and ground state.", "In our tests on oxides of divalent Mn or Ni, the gap in r²SCAN with a U was mostly too narrow, by up to 1.8 eV.", "r²SCAN+U can choose the wrong magnetic order, or give one to a crystal that really has none."], "caution": "Some of these results are doubtful; see the notes after them.", "values": {"is_altermagnet": true, "largest_spin_moment_within_a_sphere_μB": 4.27, "wave_type": "d", "mean_splitting_in_the_top_1_eV_of_filled_states_eV": 0.006, "mean_splitting_in_the_bottom_1_eV_of_empty_states_eV": 0.001, "largest_splitting_in_those_filled_states_eV": 0.041, "is_clearly_below_other_sorts_of_order": false, "best_other_order_less_best_altermagnet_meV_per_magnetic_atom": 0.3}, "structure": {"cell": {"a": 5.738, "b": 8.728, "c": 6.126}, "sites": [["Zn", "4c", 0, 0.3364, 0.25], ["Mn", "4a", 0, 0, 0], ["Si", "4c", 0, 0.6446, 0.25], ["O", "8f", 0, 0.2467, 0.5349], ["O", "8g", 0.2237, 0.5247, 0.25]], "relaxed_in": "r²SCAN+U (U = 1.7 eV on Mn)", "starting_structure": "a calculated one from the Alexandria database"}, "ground_state": {"method": "r²SCAN+U", "program": "dft", "energy_above_hull_meV_per_atom": 28, "magnetic_order": "antiferromagnetic"}, "notes_on_the_results": {"notes": ["In the calculated order, spins are opposed in all of the Mn–Mn pairs at 3.06 Å. The real crystal's pattern can be another.", "It is an altermagnet, of d-wave type. No translation or inversion takes one spin's atoms to the other's, but a twofold rotation does. So the two spins' bands are split, with a sign that changes across two surfaces through Γ. Of the orders that were searched, the best that isn't an altermagnet lies within 0.5 meV per Mn of it, which is too close to rank. That compares the best order of each sort on the structure and k-points of the search's rougher runs, and so leaves out what each gains by relaxing. An order that alternates from cell to cell is no altermagnet. For each of the 5 distinct ways to double the cell, the one that is most like this order was also run, with no atom moved from this order's own relaxed structure. The lowest of those, which alternates across the (110) planes, lies within 0.5 meV per Mn of it, which is too close to rank. The energy that is given for the best other order counts the lowest of the doubled cells too.", "The splittings leave out spin–orbit coupling, and are between each band and the same band of the other spin at its k-point. A mean splitting is over a mesh of 1,009 k-points that is skewed to keep off the planes where symmetry allows no splitting. The largest splitting found in the top 1 eV of the filled states is 0.041 eV, between −0.41 and −0.37 eV from the valence top, at a point near k = (0.03, 0.51, 0.23). Bands are paired in order of energy, which understates a splitting where they cross. Here k is in the reciprocal axes of the conventional cell."]}, "run_times": {"this_property": ["r²SCAN+U single point with band energies (14 atoms, 294 k-points, bands at 504 k-points, spin-polarised): 32 s on 16 vCPUs (AMD EPYC).", "r²SCAN+U single point, 6 runs (spin-polarised): from 8 s (14 atoms, 192 k-points) to 22 s (28 atoms, 96 k-points) on 16 vCPUs (AMD EPYC), summing to 99 s.", "Together these used 35 vCPU-minutes."]}}